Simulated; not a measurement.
{"formula": "SrLa2MgRh", "space_group": "P4/mmm", "property": "orbital make-up of the electronic states", "method": {"name": "r²SCAN, with Löwdin's projections of the states", "program": "our DFT code", "known_error": "In our tests on 61 crystals, our DFT code and VASP agreed within 0.05 eV on a centre and 1 point on a share nine times in ten, but another choice of orbitals often changes a share by 10 to 60% of itself, and typically moves a centre by 0.1 eV, or by 0.3 for an early metal's d and 0.7 for a metal's p."}, "notes": ["Our DFT code projects the states on free atoms' orbitals, made orthogonal by Löwdin's method, and our own script averages over energy, so counts and shares are approximate.", "A shell's centre is the mean energy of the middle 80% of its filled states, over all its element's atoms, and its marks are the means around their 10% and 90% points. Its count includes its share of the bonds, so a formally empty shell has one too.", "Energies are from the Fermi level, and states are counted down to −12 eV, or −17 for La 5d. A shell may have gaps between its marks, so its centre is a mean and needn't be a level. Weight in a distant band can pull a mark far out, and the centre too.", "Densities of states are of both spins, and are converged to about 5%, except beside narrow peaks and in dips. Those at the Fermi level are averaged over about 0.1 eV, so beside a steep edge they take in its tail.", "The rest of the states lies in shells that aren't named, such as most elements' outer s, or in no orbital, as between the atoms. Most metals' empty p shells aren't projected on, so their neighbours' counts and shares take in part of that weight.", "The empty d shell of Sr is projected on for the shares, and not for the counts.", "The d shells of Sr and La are wide enough to take in part of the neighbours' states, so their weight in the filled states and at the Fermi level can be too high.", "The f shell of La is empty in the free atom, so its count is mixed in from other states, and its weight in the filled states and at the Fermi level depends much on the projection."], "structure": {"cell": {"a": 5.555, "c": 5.502}, "sites": [["Sr", "1a", 0, 0, 0], ["La", "2e", 0, 0.5, 0.5], ["Mg", "1c", 0.5, 0.5, 0], ["Rh", "1d", 0.5, 0.5, 0.5]], "relaxed_in": "r²SCAN", "starting_structure": "a calculated one from the Alexandria database"}, "values": {"filled_shells": {"La 5d": {"electrons_per_atom": 2.4, "centre_eV": -1.66, "lower_mark_eV": -3.4, "upper_mark_eV": -0.3}, "La 4f": {"electrons_per_atom": 0.2, "centre_eV": -1.88, "lower_mark_eV": -3.2, "upper_mark_eV": -0.3}, "Rh 4d": {"electrons_per_atom": 8.4, "centre_eV": -2.94, "lower_mark_eV": -3.5, "upper_mark_eV": -2.0}}, "states_at_the_fermi_level_per_eV_per_atom": 0.58, "mean_states_per_eV_per_atom_in_ranges_from_the_fermi_level": {"−1.5 to 0 eV": 0.71, "−0.3 to 0 eV": 0.59, "0 to 0.3 eV": 0.83, "0 to 1.5 eV": 1.3}, "shares_at_the_fermi_level_percent": {"La 5d": 50, "Sr 4d": 20, "Rh 4d": 5, "La 4f": 4, "the rest": 21}, "states_at_the_fermi_level_per_eV_per_atom_of_its_element": {"Sr 4d": 0.57, "La 5d": 0.73, "La 4f": 0.06, "Rh 4d": 0.15}}, "ground_state": {"method": "r²SCAN", "program": "our DFT code", "energy_above_hull_meV_per_atom": 81, "magnetic_order": "none"}, "notes_on_the_results": {"notes": ["Within 1.5 eV of the Fermi level the density of states, per eV and atom and averaged over about 0.1 eV, is highest (1.94) at +1.40 eV. Within 1.5 eV of the Fermi level it is lowest (0.53) at −0.05 eV."]}, "run_times": {"this_property": ["Our DFT code, r²SCAN single point with density of states, 2 runs (5 atoms, 7×7×7 k-mesh, 12×12×12 k-mesh for the density of states): 44 to 62 s each on 4 vCPUs.", "Of these, the runs added for the analysis of the shells (methods run: r²SCAN) used 2.9 vCPU-minutes.", "Of these, the runs added for the analysis of the Fermi level (methods run: r²SCAN) used 4.1 vCPU-minutes.", "A calculation may also rest on runs that weren't added for it."]}}